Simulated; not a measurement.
{"formula": "K2TiOS2", "space_group": "C2/c", "property": "effective masses", "method": {"name": "r²SCAN without spin–orbit coupling or phonons, as the bare bands' conductivity masses, averaged over each edge's carriers at 300 K", "program": "The DFT code and BoltzTraP2 26.3.1", "known_error": "In our tests against HSE06 with spin–orbit coupling, r²SCAN's mean masses were 8% off for the electrons of 12 semiconductors and 13% off for the holes of nine, which were mostly too light."}, "notes": ["A carrier's mass is the harmonic mean over directions.", "The distance to the next band is the least at one k-point, among the states within 0.1 eV of the edge.", "Values are capped at 50 mₑ. A heavier mass is only rough, and the interpolation's noise can make it far too light.", "Coordinates of k are in the reciprocal axes of the conventional cell.", "The remaining notes are on the crystal's structure and ground state.", "The gap in r²SCAN is typically 20 to 30% too narrow, by our tests."], "caution": "The crystal's structure or ground state is in some doubt; see the notes after the results.", "values": {"electron_mass_mₑ": 1.7, "electron_masses_by_direction_mₑ": {"along c": 0.58, "normal to the bc plane": "over 50", "along b": "over 50"}, "electron_density_of_states_mass_mₑ": 8.5, "effective_density_of_conduction_states_at_300_K_per_cm3": 6.2e+20, "conduction_bottom_at": "zone-boundary point k = (1, 0, 0)", "distance_to_the_next_conduction_band_eV": 0.57, "hole_mass_mₑ": 0.9, "hole_masses_by_direction_mₑ": {"at 9° from c": 0.37, "at 9° from the normal to the bc plane": 1.9, "along b": 7.7}, "hole_density_of_states_mass_mₑ": 1.6, "effective_density_of_valence_states_at_300_K_per_cm3": 5e+19, "valence_top_at": "Γ", "distance_to_the_next_valence_band_eV": 0.44}, "structure": {"cell": {"a": 12.686, "b": 6.407, "c": 6.894, "beta": 103.98}, "sites": [["K", "8f", 0.1505, 0.0566, 0.122], ["Ti", "4e", 0, 0.5891, 0.25], ["O", "4e", 0, 0.8546, 0.25], ["S", "8f", 0.1311, 0.4511, 0.5295]], "relaxed_in": "r²SCAN", "starting_structure": "a calculated one from the Open Quantum Materials Database"}, "ground_state": {"method": "r²SCAN", "program": "dft", "energy_above_hull_meV_per_atom": 48, "magnetic_order": "none"}, "notes_on_the_results": {"notes": ["Electrons, whose edge lies at the zone-boundary point k = (1, 0, 0): 0.58 mₑ along c, 96 normal to the bc plane and 480 along b, with a harmonic mean of 1.73. Their density-of-states mass, with all bands and valleys, is 8.47 mₑ. At the edge's own wavevector, the next band lies 0.68 eV higher. Among the states within 0.1 eV of the edge, that vertical distance falls to about 0.57 eV.", "The remaining notes are on the crystal's structure and ground state.", "The crystal's relaxation moved far from the starting structure."]}, "run_times": {"this_property": ["r²SCAN single point with band energies, 5 runs (12 atoms, 48 k-points): from 8 s (bands at 69 k-points) to 17 s (bands at 320 k-points) on 16 vCPUs, summing to 60 s.", "r²SCAN single point with band energies (12 atoms, 48 k-points, bands at 1 k-point): 8 s on 4 vCPUs (Intel Xeon).", "BoltzTraP2, band interpolation and Boltzmann transport (12 atoms, 3 bands, 554 irreducible k-points): 5 s on 4 vCPUs (Intel Xeon).", "Together these used 17 vCPU-minutes."]}}